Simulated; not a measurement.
{"formula": "YGaSi", "space_group": "Imma", "property": "relaxed structure and formation energy", "method": {"name": "r²SCAN", "program": "dft", "known_error": "On alloys and other crystals with few anions or none in our tests, it missed measured formation enthalpies by 0.05 eV per atom and volumes by 1.5% on average. Its competing phases and elements may have used any of our builds. Put on one zero, their energies agreed within 0.13 meV per atom in nine of ten, but about one magnetic run in fifty ended in another state."}, "notes": ["A learned potential took the relaxation's first steps, and DFT finished it. No distortion of lower symmetry was looked for, except any that an order of spins or orbitals brings, so the crystal may be unstable against one.", "The hull is built from a list of measured and predicted phases of these elements, in the same method. Most of those were relaxed by a learned potential and then loosely by DFT, which in a few left the potential's cell as it was.", "In our tests the cohesive energies of 22 transition metals missed by 0.4 eV per atom on average, and a compound carries its elements' errors in proportion.", "The states at the Fermi level are averaged over about 0.1 eV.", "The formation energy is relative to hcp Y (ferromagnetic in r²SCAN, unlike the real metal; the moments lower that metal by about 40 meV per Y atom), α-Ga and diamond Si."], "structure": {"cell": {"a": 4.116, "b": 4.138, "c": 13.954}, "sites": [["Y", "4e", 0, 0.25, 0.1315], ["Ga", "4e", 0, 0.25, 0.5416], ["Si", "4e", 0, 0.25, 0.7096]], "relaxed_in": "r²SCAN", "before_relaxation": {"source": "a calculated one from the Alexandria database", "space_group": "C2/m", "cell": {"a": 14.711, "b": 4.162, "c": 4.071, "beta": 106.03}, "sites": [["Y", "4i", 0.1171, 0, 0.3703], ["Ga", "4i", 0.2913, 0, 0.0178], ["Si", "4i", 0.4585, 0, 0.2083]]}}, "values": {"formation_energy_eV_per_atom": -0.733, "energy_above_hull_meV_per_atom": 0, "cohesive_energy_eV_per_atom": 4.61, "band_gap_eV": 0.0, "states_at_fermi_level_per_eV_per_atom": 0.17, "unenhanced_sommerfeld_coefficient_mJ_per_K2_per_mol_of_atoms": 0.4, "density_g_per_cm3": 5.22, "volume_Å3_per_atom": 19.8, "magnetic_order": "none", "dimensions_of_bonding": 3, "is_polar": false, "nearest_neighbours_Å": {"Ga–Si": 2.34, "Y–Si": 3.03}, "neighbours": {"Y": "6 Si (2 at 3.03 and 4 at 3.12 Å) and 6 Ga (2 at 3.17 and 4 at 3.18 Å)", "Ga": "1 Si at 2.34 Å, 2 Ga at 2.37 Å and 6 Y (2 at 3.17 and 4 at 3.18 Å)", "Si": "1 Ga at 2.34 Å, 2 Si at 2.35 Å and 6 Y (2 at 3.03 and 4 at 3.12 Å)"}, "shortest_distances_of_other_pairs_Å": {"Y–Y": 3.9}, "lowest_mixture_of_other_formulas": [{"formula": "Y3Ga4Si2", "space_group": "C2/m", "share_of_atoms": 0.75, "formation_energy_eV_per_atom": -0.749, "structure_is_from": "Alexandria"}, {"formula": "Y3Si5", "space_group": "P-62c", "share_of_atoms": 0.222, "formation_energy_eV_per_atom": -0.725, "structure_is_from": "our own calculations"}, {"formula": "Si", "share_of_atoms": 0.028}], "energy_above_that_mixture_meV_per_atom": -11}, "notes_on_the_results": {"notes": ["The crystal's relaxation began in space group C2/m with 6 atoms in the primitive cell, and ended within 0.03 Å of the higher symmetry of space group Imma.", "Another structure of this formula, one built by analogy with a form of SmGaSi, in space group I4_1md, lies 8 meV per atom above the crystal.", "No lower state came from starting with parallel spins.", "Its electrons could fill whole bands, but these overlap the next by at least 0.90 eV."]}, "run_times": {"relaxation_and_ground_state": ["The learned potential PET-MAD, first guess at the structure, which DFT may not use (6 atoms): 11 s on 4 vCPUs (AMD EPYC).", "r²SCAN single point (6 atoms, 72 k-points, spin-polarised): 11 s on 4 vCPUs (AMD EPYC).", "r²SCAN relaxation, 2 runs (6 atoms, 336 k-points, 6 steps): 8 to 12 s each on 16 vCPUs (AMD EPYC).", "r²SCAN single point, 3 runs (6 atoms, 280 k-points, light settings): from 7 s to 14 s (spin-polarised) on 4 vCPUs (AMD EPYC), summing to 33 s.", "r²SCAN relaxation (6 atoms, 720 k-points, 7 steps): 17 s on 16 vCPUs (AMD EPYC).", "r²SCAN single point with band energies, 2 runs (6 atoms, 392 k-points): 9 s (bands at 477 k-points) and 19 s (bands at 1,745 k-points) on 16 vCPUs (AMD EPYC).", "r²SCAN single point with band energies, 2 runs (6 atoms, 392 k-points): 11 s (bands at 41 k-points) and 12 s (bands at 75 k-points) on 4 vCPUs (AMD EPYC).", "Together these used 23 vCPU-minutes."]}}